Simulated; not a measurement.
{"subject": "Segregation of Mg in place of Co to the Σ11 (113)[1-10] symmetric tilt boundary of CoSi2 (fluorite)", "series": ["Guests in place of Co at the Σ11 (113)[1-10] symmetric tilt boundary of CoSi2 (fluorite), in which the guest changes", "Mg in place of Co at the grain boundaries of CoSi2 (fluorite), in which the boundary changes"], "method": "Plane-wave PAW r²SCAN, at a cutoff of 510 eV, with no spin–orbit coupling, zero-point energy or entropy. The periodic cell has 180 sites and one guest for every 0.94 nm² of the boundary, 8.4 Å from its images. Its size is fixed, and its second boundary, whose atoms are held, is 12.1 Å away. The learned potential PET-MAD proposed forms at the boundary from 65 starts. r²SCAN relaxed 8 of those forms, mostly the likeliest to be lowest. The perfect crystal, in a cell of 96 sites, was searched likewise. Throughout, the perfect crystal included, the guest replaces one Co atom. It may prefer another sort of site, which isn't compared here. A guest beside a vacancy wasn't tried, and a large one may lie lower there. Relaxations ran to 0.015 eV/Å, looser than the program's default, on 4 k-points with a Gaussian smearing of 0.25 eV. Each energy is a single point on 25 k-points, at a smearing of 0.15 eV, with a search for lower electronic states, extrapolated to no smearing. In those the program solves a few k-points and interpolates to the rest, which isn't its default, and the search's trials take a coarser mesh. The other cells' meshes are about as dense. The other methods are such single points on r²SCAN's lowest structures, scaled to their own volume of CoSi2: PBEsol (390 eV, lengths × 0.9993) and RPBE (390 eV, lengths × 1.0144). Neighbours are an element's atoms up to 1.25 times as far as its nearest. A Bader charge is left out where the program warned that the basins are ill-defined. A segregation energy is a form's energy less that of the guest's lowest form in the perfect crystal, so a negative one means that the boundary binds it. Whether the guest would dissolve or precipitate isn't tested.", "known_errors": "In our tests on 6 cases in conducting compounds, twice the area moved the lowest segregation energy by 0.03 eV on average (3% of the mean size, and at most 0.05 eV), and the change in the work of separation by 0.02 eV on average (2% of the mean size, and at most 0.03 eV). Harder searches on other potentials found a form over 0.05 eV lower, in the bulk or at the boundary, in 1 of 20 random cases, and on the faces in 1 of 20. The wider cells were of NiAl, RuAl and TiN, the searches were in those, ZrN and TaN, and neither had a silicide or an antisite. ", "lab_check": "Too few measurements could be compared to pass or fail our segregation energies in conducting compounds. Against the only one, a loosely measured free energy in NiAl, r²SCAN bound the guest too strongly, by 438% of the measured size.", "clean_boundary": {"method": "r²SCAN", "crystal": "fluorite", "sigma": 11, "disorientation_deg": 50.48, "energy_J_m2": 1.024, "excess_volume_A": 0.06, "work_of_separation_J_m2": 3.26, "roomiest_hole_radius_A": 2.29, "roomiest_hole_radius_in_the_bulk_A": 2.3, "repeat_in_coincidence_cells": 2, "found_by": "A search of 2,272 trials on interatomic potentials, ranked by the learned PET-MAD, varied the grains' slide, the boundary's number of atoms and its repeat, at the crystal's composition. r²SCAN relaxed the lowest candidates, and this is the lowest of those that ended soundly, or the simplest that ties with it."}, "in_the_perfect_crystal": [{"form": "off its site, with one Co site left empty 2.6 Å away", "r²SCAN": {"site_without_the_guest": {"neighbours": "8 Si at a mean 2.30 Å", "Voronoi_volume_A3": 10.6}, "guest_off_that_site_A": 2.64, "guest_to_neighbours_A": {"Si": [2.48, 2.48, 2.48, 2.48, 2.48, 2.49, 2.49, 2.49], "Co": [2.59, 2.59, 2.59, 2.6, 2.63]}, "guest_Voronoi_volume_A3": 11.3, "largest_move_of_the_host_A": 0.2, "guest_Bader_charge_e": 1.63}}], "at_the_boundary": [{"form": "in place of Co, 0.5 Å from the plane", "such_places_per_nm2": 2.13, "r²SCAN": {"site_without_the_guest": {"neighbours": "7 Si at a mean 2.35 Å and 5 Co at a mean 2.65 Å", "Voronoi_volume_A3": 10.9}, "guest_off_that_site_A": 0.8, "guest_to_neighbours_A": {"Si": [2.5, 2.52, 2.58, 2.59, 2.78, 2.78, 2.89, 2.91, 3.04], "Co": [2.6, 2.63, 2.92, 2.97]}, "guest_Voronoi_volume_A3": 14.4, "largest_move_of_the_host_A": 0.6, "segregation_energy_eV": -2.34}}, {"form": "in place of Co, on the plane", "such_places_per_nm2": 2.13, "r²SCAN": {"site_without_the_guest": {"neighbours": "9 Si at a mean 2.47 Å and 1 Co at a mean 2.73 Å", "Voronoi_volume_A3": 12.2}, "guest_to_neighbours_A": {"Si": [2.54, 2.62, 2.65, 2.68, 2.69, 2.71, 2.76, 2.77, 2.78], "Co": [2.6]}, "guest_Voronoi_volume_A3": 15.9, "largest_move_of_the_host_A": 0.35, "guest_Bader_charge_e": 1.59, "segregation_energy_eV": -1.75}}, {"form": "in place of Co, on the plane (the roomiest site)", "such_places_per_nm2": 2.13, "r²SCAN": {"site_without_the_guest": {"neighbours": "9 Si at a mean 2.48 Å and 1 Co at a mean 2.73 Å", "Voronoi_volume_A3": 12.2}, "guest_to_neighbours_A": {"Si": [2.55, 2.63, 2.65, 2.67, 2.68, 2.68, 2.71, 2.79, 2.79], "Co": [2.59]}, "guest_Voronoi_volume_A3": 15.6, "largest_move_of_the_host_A": 0.32, "segregation_energy_eV": -1.57}}, {"form": "in place of Co, 3.6 Å from the plane", "such_places_per_nm2": 2.13, "r²SCAN": {"site_without_the_guest": {"neighbours": "8 Si at a mean 2.33 Å and 1 Co at a mean 2.54 Å", "Voronoi_volume_A3": 10.6}, "guest_to_neighbours_A": {"Co": [2.38], "Si": [2.49, 2.56, 2.59, 2.61, 2.61, 2.63, 2.69, 2.7]}, "guest_Voronoi_volume_A3": 14.7, "largest_move_of_the_host_A": 0.53, "guest_Bader_charge_e": 1.56, "segregation_energy_eV": -0.6}}], "lowest_form": {"segregation_energy_eV": {"r²SCAN": -2.34, "PBEsol": -2.34, "RPBE": -2.22}, "agreement": "The methods agree on the sign. In r²SCAN, PBEsol and RPBE the boundary binds the guest. They span 0.12 eV, or 5% of the largest."}, "cohesion": {"method": "The cell is parted at the weakest cut that was found for the clean boundary (others may be as weak) by 13 Å of vacuum, with a dipole correction, and relaxed. The change in the work of separation is the guest's energy on the faces less that in its lowest form at the boundary (Rice and Wang's measure), so a positive one strengthens it and a negative one embrittles it. This is ideal brittle parting, with no plasticity, and it matters only as far as the guest gathers there. r²SCAN relaxed 4 of the potential's forms on the faces.", "lab_check": "Too few measurements could be compared to pass or fail our changes to cohesion in conducting compounds. r²SCAN had the right sign for 0 of 2 guests that mechanical tests find to strengthen NiAl's boundaries, or for 2 of 2 with the guest left where the cut finds it. No other compound was checked.", "doubts": ["Some of these results are doubtful; see the notes after them."], "with_the_guest_in_its_lowest_form_on_or_just_under_either_face": {"form": "in the outermost plane of a face that ends in Co and Si, with one Co site left empty on the other face", "r²SCAN": {"site_without_the_guest": {"neighbours": "6 Si at a mean 2.34 Å and 4 Co at a mean 2.59 Å"}, "guest_to_neighbours_A": {"Si": [2.7, 2.72, 2.74, 2.74], "Co": [2.81, 2.85]}, "largest_move_of_the_host_A": 0.24, "guest_Bader_charge_e": 1.52, "change_in_work_function_eV": -0.48, "segregation_energy_eV": -3.91}, "change_in_work_of_separation_eV_per_guest": {"r²SCAN": -1.58, "PBEsol": -1.51, "RPBE": -1.35}, "at_this_coverage": {"r²SCAN": {"J_m2": -0.27, "percent_of_the_clean_work": -8.3}}, "agreement": "The methods agree on the sign. In r²SCAN, PBEsol and RPBE it lowers the work of separation of the boundary. They span 0.23 eV, or 15% of the largest."}, "with_the_guest_left_where_that_cut_finds_it": "the same form", "notes_on_the_results": {"doubts": ["In r²SCAN, on the faces, the cell without the guest is magnetic, which may be an artefact.", "So its faces are metastable, and the value of a guest that disturbs them is unsure by up to about 0.6 eV."]}}, "structure": {"about": "The lowest form at the boundary, relaxed in r²SCAN, in Å, from the guest outwards. The boundary is normal to z.", "cell": [[9.397, 6.233, 0.0], [-5.638, 6.233, 0.0], [0.0, 0.0, 24.167]], "atoms": "Mg 0.00 0.00 0.00; Si -2.34 -0.69 0.55; Si 2.35 -0.74 0.55; Si 0.02 -2.49 -0.68; Si 0.03 2.33 -1.13; Co 1.98 1.61 0.49; Co -1.92 1.73 0.45; Si -1.90 0.64 -1.92; Si 1.93 0.61 -1.90; Si 0.00 -2.41 1.59; Si 0.03 2.12 1.99; Co -1.86 -1.62 -1.56; Co 1.89 -1.67 -1.56; Si 0.02 -1.09 -2.84; Co 0.02 1.20 -3.05; Si -1.87 0.55 2.83; Si 1.90 0.50 2.84; Co -1.87 -1.72 2.56; Co 1.89 -1.78 2.55; Si 0.02 -1.19 3.79; Co 0.02 1.09 4.01; Si 1.91 3.83 -0.61; Si -3.74 2.19 -1.00; Si 3.78 2.18 -1.00; Si -3.78 -2.30 -0.65; Si -1.90 -3.91 -1.09; Si 3.80 -2.31 -0.65; Si 1.90 3.73 1.65; Co -0.07 -4.59 0.48; Si -3.79 2.13 1.93; Si 3.80 2.09 1.95; Si -3.75 -2.44 1.64; Si 3.78 -2.46 1.64; Si -3.76 -1.07 -2.84; Si 3.78 -1.07 -2.84; Co 0.05 4.59 -1.56; Si -1.86 -4.06 2.00; Si -1.87 -2.77 -3.61; Si 1.89 -2.77 -3.62; Co -3.74 1.22 -3.07; Co 3.77 1.21 -3.07; Si 0.02 3.46 -3.63; Si -1.86 1.78 -4.32; Si 1.89 1.77 -4.33; Co 0.03 4.45 2.55; Si 0.01 0.09 -5.13; Co 0.01 -2.21 -4.82; Si -3.77 -1.18 3.81; Si 3.78 -1.20 3.81; Co -3.76 1.10 3.98; Co 3.78 1.08 3.99; Si 0.02 3.34 4.57; Si -1.87 -2.89 4.55; Si 1.89 -2.89 4.57; Si -1.87 1.65 5.25; Si -5.77 -0.73 0.55; Si 1.90 1.64 5.27; Si 5.81 -0.70 0.55; Si -5.55 0.63 -1.90; Si 5.58 0.64 -1.91; Co 5.74 1.75 0.45; Si 0.02 -0.03 6.07; Co -5.66 -1.68 -1.57; Co -1.87 -5.02 -3.07; Si 1.90 5.13 -2.90; Si 0.01 -4.46 -4.33; Co 0.01 -2.34 5.77; Si 3.76 3.46 -3.62; Si -5.62 0.51 2.80; Si 5.65 0.51 2.81; Si -3.75 0.10 -5.13; Si 3.77 0.09 -5.14; Co -5.63 -1.80 2.56; Co -3.75 -2.20 -4.81; Co 3.77 -2.20 -4.81; Si -1.87 -1.63 -6.01; Co -1.87 -6.18 -0.81; Si 1.89 -1.64 -6.02; Co 1.89 4.02 -4.85; Si 1.90 5.04 3.80; Co -1.87 0.67 -6.31; Co 1.89 0.67 -6.32; Co -1.86 -5.14 3.99; Si 3.77 3.33 4.57; Si 0.01 -4.59 5.27; Si -3.75 -0.02 6.07; Si 3.77 -0.03 6.08; Co 1.90 3.90 5.78; Co -3.75 -2.33 5.77; Co 3.77 -2.33 5.78; Si 5.66 1.78 -4.32; Si -1.87 -1.76 6.95; Si 1.89 -1.77 6.96; Co -1.87 0.55 7.24; Co 1.89 0.53 7.29; Si 0.01 4.60 -6.02; Si 0.02 -3.31 -6.83; Si 0.01 1.23 -7.52; Si -1.87 2.93 -6.83; Si 1.90 2.92 -6.85; Si 5.66 1.65 5.25; Si -1.87 -6.14 -5.15; Si 0.01 4.47 6.95; Si -5.62 -1.64 -6.03; Si -1.86 2.79 7.77; Si -3.75 -3.30 -6.83; Si 1.89 2.79 7.77; Si -3.74 1.24 -7.51; Co -5.62 0.67 -6.32; Si 0.01 -3.44 7.76; Co 5.65 0.67 -6.31; Si 3.77 1.24 -7.52; Si -1.88 -0.47 -8.28; Si 1.90 -0.47 -8.30; Si 0.01 1.10 8.47; Co -1.87 -2.74 -8.08; Co 1.90 -2.75 -8.11; Co 0.01 3.49 -8.09; Si 1.90 6.21 6.07; Si -5.62 -1.77 6.96; Co 5.65 0.55 7.25; Co -5.62 0.53 7.28; Si -1.87 -5.00 -7.52; Si -3.74 -3.44 7.77; Si -3.74 1.10 8.47; Si 3.78 1.10 8.47; Si -1.87 -0.57 9.19; Si 1.90 -0.60 9.26; Co 0.00 0.09 -9.52; Si 0.02 -2.19 -9.28; Co 3.77 3.48 -8.12; Co 0.01 3.35 9.02; Co -1.86 -2.88 9.02; Co 1.89 -2.89 9.02; Si -5.62 -0.47 -8.30; Si 5.64 -0.47 -8.28; Si -1.87 -5.13 8.47; Si -3.74 -2.16 -9.28; Co -3.74 0.15 -9.54; Si 3.77 -2.16 -9.28; Co 3.78 0.15 -9.54; Si 1.90 4.04 -9.28; Co 3.77 3.34 9.02; Si 0.02 2.43 -10.08; Si 0.09 -2.33 10.20; Co -0.02 -0.05 10.51; Si -1.85 0.83 -10.43; Si 1.88 0.76 -10.47; Si 5.64 -0.57 9.19; Si -5.62 -0.60 9.26; Si -1.86 -3.80 -10.08; Si 1.96 3.90 10.20; Si 3.69 -2.31 10.21; Si -3.76 2.49 -10.19; Si 3.76 2.49 -10.19; Si -3.83 -2.31 10.22; Co -3.72 0.01 10.53; Co 3.80 0.01 10.53; Si 0.04 2.23 11.00; Co -1.88 -6.14 -9.52; Co -1.87 -1.73 11.28; Si -0.11 -0.96 -11.53; Si 1.89 0.57 11.47; Si -1.87 0.74 11.47; Si -1.84 -4.00 11.00; Si 5.66 0.83 -10.43; Si -5.64 0.76 -10.47; Si -3.76 2.37 11.12; Si 3.76 2.37 11.12; Co -1.81 2.93 -11.59; Co -0.06 -3.36 -11.64; Si -3.62 -0.93 -11.53; Co 1.82 2.88 -11.64; Co 0.01 4.51 11.28; Si 3.90 -0.93 -11.53; Co 1.86 6.19 10.51; Co -3.69 -3.30 -11.59; Si -5.63 0.57 11.47; Si 1.77 5.27 -11.53; Si 5.65 0.74 11.47"}, "run_times": ["relaxations with the learned potential PET-MAD, which propose the guest's sites, 3 runs (96 to 180 atoms): 124 to 769 s each on 16 vCPUs (AMD EPYC).", "r²SCAN relaxation, 17 runs (96 to 180 atoms): 69 to 618 s each on 8 vCPUs (AMD EPYC, Intel Xeon).", "r²SCAN single point, with a search for lower electronic states, in the DFT code, 2 runs (96 atoms): 477 to 518 s each on 8 vCPUs (AMD EPYC).", "PBEsol stresses of the perfect crystal, for its lattice, in the DFT code (3 atoms): 6 s on 16 vCPUs (AMD EPYC).", "PBEsol single point, with a search for lower electronic states, in the DFT code, 2 runs (96 atoms): 176 to 197 s each on 8 vCPUs (AMD EPYC, Intel Xeon).", "RPBE stresses of the perfect crystal, for its lattice, in the DFT code (3 atoms): 6 s on 16 vCPUs (AMD EPYC).", "RPBE single point, with a search for lower electronic states, in the DFT code, 2 runs (96 atoms): 163 to 333 s each on 8 vCPUs (AMD EPYC, AMD EPYC 9755).", "r²SCAN single point, with a search for lower electronic states, in the DFT code, 9 runs (180 atoms): 58 to 111 s each on one H200.", "PBEsol single point, with a search for lower electronic states, in the DFT code, 4 runs (180 atoms): 21 to 32 s each on one H200.", "RPBE single point, with a search for lower electronic states, in the DFT code, 3 runs (180 atoms): 23 to 35 s each on one H200.", "r²SCAN relaxation, 2 runs (180 atoms): 28 to 64 s each on one H100.", "r²SCAN relaxation, 5 runs (180 atoms): 16 to 73 s each on one H200.", "r²SCAN relaxation (180 atoms): 1,218 s on 16 vCPUs (Intel Xeon).", "RPBE single point, with a search for lower electronic states, in the DFT code (180 atoms): 41 s on one H100."]}